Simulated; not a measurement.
{"series": "Ag on Pb's site in different crystals", "what_changes": "the host, in order of its band gap", "about": "These values are gathered from the members' own records, and the series may have further members that aren't given here. A pair of members is compared in the methods that have both. The methods disagree on it if two put it in opposite orders, each by more than any stated margin, and it's otherwise too close to tell if one is within that margin. Signs are counted likewise. A percentage is null where the mean size is within the margin. Agreement between methods doesn't show that they're right.", "quantities": [{"quantity": "the donor level, at which it stops being positive, in eV below the conduction-band bottom", "methods_and_checks": ["Each member is one guest atom in a supercell at one k-point, corrected for the cell's size, and usually by a larger cell in r²SCAN, which in narrow gaps has four. With VASP its structures were searched for in PBEsol and relaxed in r²SCAN, with rVV10 where that is named. The hybrids HSE06 and DD-RSH-CAM, in our DFT code, start mainly from those and from each other's, and r²SCAN's levels are set against HSE06's band edges, so the three aren't independent. Spin–orbit coupling is left out. Where an element has several sites, members may be on different ones. A value that isn't settled is left out, and the members' own records have further doubts. On 104 measured levels r²SCAN was 14% of the gap off on average, which passed our mark. It missed on 3d metals on a site and in Ge. On 105 measured levels HSE06 was 13% of the gap off on average, which passed our mark. It missed on 3d metals on a site, on interstitials and in Ge. On 98 measured levels DD-RSH-CAM was 16% of the gap off on average, which passed our mark. It missed on 3d metals on a site, on interstitials, in Ge, on single acceptors, on interstitial hydrogen and on 3d metals. The tests of the method as it's run here weren't blind: the calculation, and our rules for which values count, were refined after results on those cases had been seen, though nothing was fitted to them. In earlier blind tests against measurement, all three passed our mark on hydrogen and missed it on single donors, and r²SCAN passed it on 3d metals and missed it on single acceptors. A level in the gap is never negative, so the tally of signs says nothing here."], "members": [{"member": "PbSe (Fm-3m)", "note": "None was found in each method."}, {"member": "PbS (Fm-3m)", "note": "None was found in each method."}, {"member": "Pb2ZrTiO6 (R3m)", "note": "It is (+1/−1) in HSE06 and DD-RSH-CAM. It rests on a trapped carrier's orbital in r²SCAN.", "r²SCAN": 3.17, "HSE06": 3.28, "DD-RSH-CAM": 3.68}, {"member": "PbZrO3 (Pbam)", "note": "It is (+1/−1) in r²SCAN and HSE06. It isn't settled in DD-RSH-CAM. The host is probably unstable at 0 K.", "r²SCAN": 3.21, "HSE06": 3.4}], "agreement": {"margin": 0.05, "all methods": {"on_each_member's_sign": {"agree": 2, "disagree": 0}, "on_each_pair's_order": {"agree": 0, "disagree": 0, "too_close_to_tell": 1}}, "HSE06 against r²SCAN": {"on_each_member's_sign": {"agree": 2, "disagree": 0}, "on_each_pair's_order": {"agree": 0, "disagree": 0, "too_close_to_tell": 1}, "mean_difference": 0.15, "mean_absolute_difference_as_percent_of_the_mean_size": 4.7, "mean_absolute_difference_in_changes_between_members_as_percent_of_their_mean_size": null}}}, {"quantity": "the acceptor level, at which it turns negative, in eV above the valence-band top", "methods_and_checks": ["Each member is one guest atom in a supercell at one k-point, corrected for the cell's size, and usually by a larger cell in r²SCAN, which in narrow gaps has four. With VASP its structures were searched for in PBEsol and relaxed in r²SCAN, with rVV10 where that is named. The hybrids HSE06 and DD-RSH-CAM, in our DFT code, start mainly from those and from each other's, and r²SCAN's levels are set against HSE06's band edges, so the three aren't independent. Spin–orbit coupling is left out. Where an element has several sites, members may be on different ones. A value that isn't settled is left out, and the members' own records have further doubts. On 104 measured levels r²SCAN was 14% of the gap off on average, which passed our mark. It missed on 3d metals on a site and in Ge. On 105 measured levels HSE06 was 13% of the gap off on average, which passed our mark. It missed on 3d metals on a site, on interstitials and in Ge. On 98 measured levels DD-RSH-CAM was 16% of the gap off on average, which passed our mark. It missed on 3d metals on a site, on interstitials, in Ge, on single acceptors, on interstitial hydrogen and on 3d metals. The tests of the method as it's run here weren't blind: the calculation, and our rules for which values count, were refined after results on those cases had been seen, though nothing was fitted to them. In earlier blind tests against measurement, all three passed our mark on hydrogen and missed it on single donors, and r²SCAN passed it on 3d metals and missed it on single acceptors. A level in the gap is never negative, so the tally of signs says nothing here."], "members": [{"member": "PbSe (Fm-3m)", "note": "A hydrogen-like model gives it in each method.", "r²SCAN+rVV10": 0.0, "HSE06": 0.0, "DD-RSH-CAM": 0.0}, {"member": "PbS (Fm-3m)", "note": "A hydrogen-like model gives it in each method.", "r²SCAN+rVV10": 0.0, "HSE06": 0.0, "DD-RSH-CAM": 0.0}, {"member": "PbTiO3 (P4mm)", "note": "It rests on a trapped carrier's orbital in r²SCAN. It isn't settled in HSE06 and DD-RSH-CAM.", "r²SCAN": 0.54}, {"member": "Pb2ZrTiO6 (R3m)", "note": "It is (+1/−1) in HSE06 and DD-RSH-CAM. It rests on a trapped carrier's orbital in r²SCAN.", "r²SCAN": 0.83, "HSE06": 0.64, "DD-RSH-CAM": 0.74}, {"member": "PbZrO3 (Pbam)", "note": "It is (+1/−1) in r²SCAN and HSE06. It isn't settled in DD-RSH-CAM. The host is probably unstable at 0 K.", "r²SCAN": 0.64, "HSE06": 0.53}], "agreement": {"margin": 0.05, "all methods": {"on_each_member's_sign": {"agree": 2, "disagree": 0, "too_close_to_tell": 2}, "on_each_pair's_order": {"agree": 3, "disagree": 0, "too_close_to_tell": 1}}, "DD-RSH-CAM against HSE06": {"on_each_member's_sign": {"agree": 1, "disagree": 0, "too_close_to_tell": 2}, "on_each_pair's_order": {"agree": 2, "disagree": 0, "too_close_to_tell": 1}, "mean_difference": 0.0333, "mean_absolute_difference_as_percent_of_the_mean_size": 15.6, "mean_absolute_difference_in_changes_between_members_as_percent_of_their_mean_size": 15.6}, "r²SCAN against HSE06": {"on_each_member's_sign": {"agree": 2, "disagree": 0}, "on_each_pair's_order": {"agree": 1, "disagree": 0}, "mean_difference": 0.15, "mean_absolute_difference_as_percent_of_the_mean_size": 25.6, "mean_absolute_difference_in_changes_between_members_as_percent_of_their_mean_size": 72.7}, "r²SCAN+rVV10 against HSE06": {"on_each_member's_sign": {"agree": 0, "disagree": 0, "too_close_to_tell": 2}, "on_each_pair's_order": {"agree": 0, "disagree": 0, "too_close_to_tell": 1}, "mean_difference": 0.0, "mean_absolute_difference_as_percent_of_the_mean_size": null, "mean_absolute_difference_in_changes_between_members_as_percent_of_their_mean_size": null}}}, {"quantity": "formation energy from the elements at 0 K, with the Fermi level in mid-gap, in eV", "methods_and_checks": ["The guest comes from its element at 0 K, and any atom that it replaces returns to its own, so no compound limits their chemical potentials. The Fermi level is in the middle of HSE06's gap, and each method has its own lowest charge there. The elements have r²SCAN's structures and magnetic orders in each method, but for weak moments and moves worth under 0.05 eV, and any change that r²SCAN found in a larger supercell is added in each. Unless it's noted otherwise, the r²SCAN and rev-vdW-DF2 values are VASP's, shifted by our DFT code's difference from it on single points in r²SCAN. The HSE06 value comes from the same code and supercells as its levels, with no dispersion forces. The rev-vdW-DF2 value comes from single points in VASP on r²SCAN's structures and spins, at each charge within 0.5 eV of the lowest in r²SCAN. HSE06's and rev-vdW-DF2's formation energies haven't been checked against measurements."], "members": [{"member": "PbSe (Fm-3m)", "r²SCAN+rVV10": 1.16, "HSE06": 0.86, "rev-vdW-DF2": 1.08}, {"member": "PbS (Fm-3m)", "r²SCAN+rVV10": 1.14, "HSE06": 0.8, "rev-vdW-DF2": 1.09}, {"member": "PbTiO3 (P4mm)", "r²SCAN": 2.07, "HSE06": 1.82, "rev-vdW-DF2": 2.09}, {"member": "Pb2ZrTiO6 (R3m)", "r²SCAN": 1.99, "HSE06": 1.7, "rev-vdW-DF2": 1.98}, {"member": "PbZrO3 (Pbam)", "note": "The host is probably unstable at 0 K.", "r²SCAN": 1.86, "HSE06": 1.57, "rev-vdW-DF2": 1.84}], "agreement": {"margin": 0.1, "all methods": {"on_each_member's_sign": {"agree": 5, "disagree": 0}, "on_each_pair's_order": {"agree": 8, "disagree": 0, "too_close_to_tell": 2}}, "rev-vdW-DF2 against HSE06": {"on_each_member's_sign": {"agree": 5, "disagree": 0}, "on_each_pair's_order": {"agree": 9, "disagree": 0, "too_close_to_tell": 1}, "mean_difference": 0.266, "mean_absolute_difference_as_percent_of_the_mean_size": 19.7, "mean_absolute_difference_in_changes_between_members_as_percent_of_their_mean_size": 5.2}, "r²SCAN against HSE06": {"on_each_member's_sign": {"agree": 3, "disagree": 0}, "on_each_pair's_order": {"agree": 2, "disagree": 0, "too_close_to_tell": 1}, "mean_difference": 0.277, "mean_absolute_difference_as_percent_of_the_mean_size": 16.3, "mean_absolute_difference_in_changes_between_members_as_percent_of_their_mean_size": 16.0}, "r²SCAN+rVV10 against HSE06": {"on_each_member's_sign": {"agree": 2, "disagree": 0}, "on_each_pair's_order": {"agree": 0, "disagree": 0, "too_close_to_tell": 1}, "mean_difference": 0.32, "mean_absolute_difference_as_percent_of_the_mean_size": 38.6, "mean_absolute_difference_in_changes_between_members_as_percent_of_their_mean_size": null}}}]}